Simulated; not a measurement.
{"material": "P6₃/mmc TaS₂(0001) on Fm-3m TaN(100)", "family": "joints between two conductors", "design": {"substrate": "TaN Fm-3m", "film": "TaS2", "fit": 1}, "method": "One abrupt interface between two stoichiometric slabs in vacuum, at 0 K, with the film strained to the substrate. Indices are on the axes of each space group's standard setting. Each crystal was relaxed beforehand in r²SCAN+rVV10 in VASP. The learned potential PET-MAD ranked its faces and endings, and with D3 chose the arrangement, and but for magnetic metals and some other magnets set the film's thinning and inner displacements and each slab's far face, which DFT holds as they are. r²SCAN+rVV10 in our DFT code (PAW, 480 eV, dipole correction) relaxed up to 6 Å on each side of the interface, and the same atoms of each slab alone, for up to three pairs of endings. The values are those of the pair with the highest work of separation less the cost of its two cuts, which is the potential's less what the bare slabs gain in DFT.", "check_against_measurements": {"summary": "The works were compared with published values for 30 pairs. The 6 pairs of solid elements, whose values rest on estimated surface energies, were 0.27 J/m² off (root mean square), but the 24 of a metal on a carbide, nitride or boride, mostly measured as liquid drops and then raised by 28% (the median by which the solid metals' calculated surface energies exceed their liquids' measured surface tensions), were 1.3 J/m² too high on average, and their differences hardly beat predicting none (1.15 against 1.26 J/m²). The work functions of 41 faces, nearly all of elements, were 0.31 eV off, and 0.11 eV too low on average. Works between other compounds, and the distance, are unchecked. About a fifth of the library was added after this comparison: most of its magnets, ordered alloys and semimetals, every crystal of over 24 atoms, and those with Pr, Nd or a noble gas.", "properties": {"work of separation": {"bar": "missed, with an error in a change of 1.18 J/m², against a bar of 0.45 and 1.44 for predicting no change", "least_change_taken_as_resolved": "1.45 J/m²"}, "contact potential": {"bar": "missed, with an error in a change of 0.41 eV, against a bar of 0.30 and 0.82 for predicting no change", "least_change_taken_as_resolved": "0.45 eV"}}}, "warnings": ["Nothing tests how far the two crystals would react in time, or whether this interface could be grown. Other faces, endings or oxygen contents can give very different values."], "substrate": {"formula": "TaN", "space_group": "Fm-3m", "lattice_lengths_A": [4.389, 4.389, 4.389], "face": "(100)", "cells_in_the_ending": 1, "outer_planes_before_relaxing": "TaN, TaN at 2.2 Å", "on_the_relaxed_bare_face": "each element's outermost atom lies at a depth of 0.0 Å for N and 0.4 Å for Ta", "bare_work_function_eV": 3.09}, "film": {"formula": "TaS2", "space_group": "P6_3/mmc", "lattice_lengths_A": [3.322, 3.322, 12.152], "face": "(0001)", "cells_in_the_ending": 1, "outer_planes_before_relaxing": "S, Ta at 1.6 Å", "on_the_relaxed_bare_face": "each element's outermost atom lies at a depth of 0.0 Å for S and 1.6 Å for Ta", "note": "The lattice lengths are the unstrained crystal's, and the bare levels the strained film's.", "bare_work_function_eV": 6.11}, "fit": "12 cells of TaS₂(0001) on 12 of TaN(100), with [1-210] along [01-2], in 115.6 Å² and 216 atoms; the film is strained by +3.9% and −3.0% in the plane and −0.3% along its normal", "values": {"work_of_separation_J_per_m2": 1.79, "shortest_distance_across_A": 2.56, "contact_potential_eV": 3.02}, "standard_errors": {}, "definitions": {"work_of_separation_J_per_m2": "The energy to part the interface into two relaxed slabs, with the film still strained.", "shortest_distance_across_A": "The shortest distance between an atom of the substrate and one of the film.", "contact_potential_eV": "The film's work function less the substrate's, on the bare faces that join."}, "search": ["the learned potential PET-MAD, with D3's dispersion, relaxed 32 placings, and has a work of separation of 1.64 J/m² for this one", "TaN ends, before relaxing and in one cell of its face, in TaN, TaN at 2.2 Å", "TaS₂ ends, before relaxing and in one cell of its face, in S, Ta at 1.6 Å"], "other_endings": [], "bonding": "shortest distance across 2.56 Å (S–Ta, the film's atom first); contacts within 1.17 times their covalent radii and 0.7 Å of both atoms' shortest: S–Ta 10.4 per nm² at 2.56–3.01 Å", "structure": {"cell_A": [[3.103, 9.309, 0.0], [-12.413, 0.0, 0.0], [0.0, 0.0, 36.0]], "symbols": "Ta N Ta N Ta N Ta N Ta N Ta N Ta N Ta N Ta N Ta N Ta N Ta N Ta N Ta N Ta N Ta N Ta N Ta N Ta N Ta N Ta N Ta N Ta N Ta N Ta N Ta N Ta N Ta N Ta N Ta N Ta N Ta N Ta N Ta N Ta N Ta N Ta N Ta N Ta N Ta N Ta N Ta N Ta N Ta N Ta N Ta N Ta N Ta N Ta N Ta N Ta N Ta N Ta N Ta N Ta N Ta N Ta N Ta N Ta N Ta N Ta N Ta N Ta N Ta N Ta N Ta N Ta N Ta N Ta N Ta N Ta N Ta N S Ta S S Ta S S Ta S S Ta S S Ta S S Ta S S Ta S S Ta S S Ta S S Ta S S Ta S S Ta S S Ta S S Ta S S Ta S S Ta S S Ta S S Ta S S Ta S S Ta S S Ta S S Ta S S Ta S S Ta S", "substrate_atoms": 144, "positions_from_the_learned_potential_A": [[-8.04, 1.45, 6.88], [-6.48, 9.21, 6.52], [-6.44, 9.23, 8.81], [-8.0, 1.48, 9.06], [-8.05, 1.46, 11.27], [-6.51, 9.22, 11.06], [-6.51, 9.16, 13.27], [-8.08, 1.38, 13.53], [-8.06, 1.41, 15.74], [-6.53, 9.14, 15.52], [-9.49, 0.13, 17.81], [-7.87, 1.51, 17.91], [-8.04, 4.55, 6.88], [-9.59, 3.0, 6.52], [-9.55, 3.02, 8.81], [-8.0, 4.58, 9.06], [-8.05, 4.57, 11.27], [-9.61, 3.01, 11.06], [-9.46, 3.1, 13.27], [-7.9, 4.67, 13.5], [-7.95, 4.66, 15.71], [-9.48, 3.1, 15.5], [-9.41, 3.12, 17.71], [-7.96, 4.64, 17.84], [-8.04, 7.65, 6.88], [-9.59, 6.11, 6.52], [-9.55, 6.13, 8.81], [-8.0, 7.68, 9.06], [-8.05, 7.67, 11.27], [-9.61, 6.11, 11.06], [-9.63, 6.05, 13.27], [-8.08, 7.6, 13.51], [-8.07, 7.6, 15.71], [-9.63, 6.04, 15.5], [-9.7, 6.23, 17.78], [-8.03, 7.83, 17.86], [-4.93, 1.45, 6.88], [-3.38, 9.21, 6.52], [-3.34, 9.23, 8.81], [-4.89, 1.48, 9.06], [-4.95, 1.46, 11.27], [-3.4, 9.22, 11.06], [-3.27, 9.3, 13.28], [-4.81, 1.56, 13.51], [-4.82, 1.56, 15.71], [-6.36, 0.02, 15.52], [-3.43, 9.01, 17.81], [-4.87, 1.31, 17.87], [-4.93, 4.55, 6.88], [-6.48, 3.0, 6.52], [-6.44, 3.02, 8.81], [-4.89, 4.58, 9.06], [-4.95, 4.57, 11.27], [-6.51, 3.01, 11.06], [-6.52, 2.94, 13.27], [-4.99, 4.48, 13.49], [-4.96, 4.49, 15.7], [-6.54, 2.97, 15.53], [-6.25, 2.85, 17.78], [-4.89, 4.49, 17.8], [-4.93, 7.65, 6.88], [-6.48, 6.11, 6.52], [-6.44, 6.13, 8.81], [-4.89, 7.68, 9.06], [-4.95, 7.67, 11.27], [-6.51, 6.11, 11.06], [-6.37, 6.21, 13.27], [-4.81, 7.77, 13.52], [-4.83, 7.75, 15.73], [-6.36, 6.19, 15.54], [-6.67, 6.29, 17.81], [-5.04, 7.61, 17.88], [-1.83, 1.45, 6.88], [-0.28, 9.21, 6.52], [-0.24, 9.23, 8.81], [-1.79, 1.48, 9.06], [-1.84, 1.46, 11.27], [-0.3, 9.22, 11.06], [-0.32, 9.15, 13.27], [-1.88, 1.38, 13.51], [-1.88, 1.4, 15.72], [-0.33, 9.15, 15.5], [-0.24, 9.18, 17.78], [-1.67, 1.47, 17.87], [-1.83, 4.55, 6.88], [-3.38, 3.0, 6.52], [-3.34, 3.02, 8.81], [-1.79, 4.58, 9.06], [-1.84, 4.57, 11.27], [-3.4, 3.01, 11.06], [-3.26, 3.09, 13.27], [-1.7, 4.67, 13.5], [-1.72, 4.65, 15.7], [-3.27, 3.12, 15.51], [-3.2, 2.87, 17.79], [-1.83, 4.43, 17.84], [-1.83, 7.65, 6.88], [-3.38, 6.11, 6.52], [-3.34, 6.13, 8.81], [-1.79, 7.68, 9.06], [-1.84, 7.67, 11.27], [-3.4, 6.11, 11.06], [-3.43, 6.05, 13.27], [-1.88, 7.59, 13.52], [-1.86, 7.61, 15.72], [-3.42, 6.06, 15.51], [-3.43, 6.04, 17.71], [-1.84, 7.64, 17.9], [-11.14, 1.45, 6.88], [2.83, 9.21, 6.52], [2.87, 9.23, 8.81], [-11.1, 1.48, 9.06], [-11.15, 1.46, 11.27], [2.8, 9.22, 11.06], [-0.16, 0.0, 13.27], [-11.0, 1.57, 13.52], [-11.04, 1.55, 15.72], [-0.15, 0.01, 15.5], [2.84, 9.26, 17.78], [-11.04, 1.51, 17.9], [1.27, 4.55, 6.88], [-0.28, 3.0, 6.52], [-0.24, 3.02, 8.81], [1.31, 4.58, 9.06], [1.26, 4.57, 11.27], [-0.3, 3.01, 11.06], [-0.31, 2.94, 13.27], [1.23, 4.49, 13.51], [1.23, 4.52, 15.71], [-0.34, 2.94, 15.52], [0.01, 3.07, 17.79], [1.35, 4.67, 17.87], [1.27, 7.65, 6.88], [-0.28, 6.11, 6.52], [-0.24, 6.13, 8.81], [1.31, 7.68, 9.06], [1.26, 7.67, 11.27], [-0.3, 6.11, 11.06], [-0.16, 6.21, 13.27], [1.4, 7.77, 13.51], [1.4, 7.76, 15.71], [-0.14, 6.23, 15.51], [-0.49, 6.04, 17.79], [1.19, 7.66, 17.85], [-7.64, 9.18, 29.48], [-9.11, 7.91, 27.92], [-7.64, 9.18, 26.38], [-0.21, 0.21, 23.41], [-9.0, 7.67, 21.9], [-0.21, 0.15, 20.31], [-7.38, 0.64, 29.48], [-5.75, 8.69, 27.92], [-7.38, 0.65, 26.38], [-9.31, 0.94, 23.46], [-5.65, 8.44, 21.93], [-9.32, 0.88, 20.35], [-4.02, 1.42, 29.48], [-5.49, 0.15, 27.92], [-4.02, 1.42, 26.38], [-5.87, 1.84, 23.49], [-5.38, 0.09, 21.89], [-5.95, 2.03, 20.4], [-0.66, 2.2, 29.48], [-2.13, 0.93, 27.92], [-0.65, 2.2, 26.38], [-2.49, 2.62, 23.45], [-2.07, 0.81, 21.87], [-2.66, 2.68, 20.33], [-9.71, 2.97, 29.48], [-11.18, 1.71, 27.92], [-9.7, 2.97, 26.38], [0.78, 3.3, 23.42], [-11.18, 1.44, 21.89], [0.72, 3.25, 20.32], [-6.34, 3.75, 29.48], [-7.82, 2.48, 27.92], [-6.34, 3.75, 26.38], [-8.27, 4.07, 23.52], [-7.82, 2.22, 22.0], [-8.3, 3.99, 20.47], [-2.98, 4.52, 29.48], [-4.46, 3.26, 27.92], [-2.98, 4.53, 26.38], [-4.76, 5.0, 23.53], [-4.41, 3.16, 22.0], [-4.8, 5.0, 20.49], [0.38, 5.3, 29.48], [-1.09, 4.03, 27.92], [0.38, 5.3, 26.38], [-1.4, 5.76, 23.39], [-1.08, 3.89, 21.88], [-1.32, 5.77, 20.29], [-8.67, 6.08, 29.48], [-10.14, 4.81, 27.92], [-8.67, 6.08, 26.38], [1.9, 6.45, 23.42], [-10.15, 4.55, 21.94], [2.06, 6.36, 20.32], [-5.31, 6.85, 29.48], [-6.78, 5.58, 27.92], [-5.31, 6.85, 26.38], [-7.15, 7.2, 23.48], [-6.72, 5.32, 22.03], [-7.07, 7.04, 20.38], [-1.95, 7.63, 29.48], [-3.42, 6.36, 27.92], [-1.95, 7.63, 26.38], [-3.72, 8.07, 23.42], [-3.27, 6.27, 21.89], [-3.71, 8.18, 20.33], [1.41, 8.4, 29.48], [-0.06, 7.14, 27.92], [1.42, 8.4, 26.38], [-0.39, 8.84, 23.39], [0.09, 7.02, 21.84], [-0.39, 8.9, 20.29]], "relaxed_positions_A": [[-8.04, 1.45, 6.88], [-6.48, 9.21, 6.52], [-6.44, 9.23, 8.81], [-8.0, 1.48, 9.06], [-8.05, 1.46, 11.27], [-6.51, 9.22, 11.06], [-6.22, 9.47, 13.27], [-7.78, 1.71, 13.57], [-7.93, 1.69, 15.81], [-6.3, 9.4, 15.57], [-9.29, 0.36, 17.84], [-7.65, 1.7, 17.99], [-8.04, 4.55, 6.88], [-9.59, 3.0, 6.52], [-9.55, 3.02, 8.81], [-8.0, 4.58, 9.06], [-8.05, 4.57, 11.27], [-9.61, 3.01, 11.06], [-9.33, 3.25, 13.26], [-7.78, 4.81, 13.51], [-7.86, 4.72, 15.74], [-9.46, 3.18, 15.5], [-9.09, 3.37, 17.78], [-7.74, 4.93, 17.84], [-8.04, 7.65, 6.88], [-9.59, 6.11, 6.52], [-9.55, 6.13, 8.81], [-8.0, 7.68, 9.06], [-8.05, 7.67, 11.27], [-9.61, 6.11, 11.06], [-9.33, 6.37, 13.26], [-7.78, 7.92, 13.54], [-7.8, 7.81, 15.76], [-9.36, 6.26, 15.51], [-9.59, 6.46, 17.81], [-7.91, 8.05, 17.92], [-4.93, 1.45, 6.88], [-3.38, 9.21, 6.52], [-3.34, 9.23, 8.81], [-4.89, 1.48, 9.06], [-4.95, 1.46, 11.27], [-3.4, 9.22, 11.06], [-3.13, 9.47, 13.26], [-4.68, 1.71, 13.55], [-4.82, 1.64, 15.76], [-6.29, 0.12, 15.57], [-3.25, 9.19, 17.87], [-4.59, 1.55, 17.91], [-4.93, 4.55, 6.88], [-6.48, 3.0, 6.52], [-6.44, 3.02, 8.81], [-4.89, 4.58, 9.06], [-4.95, 4.57, 11.27], [-6.51, 3.01, 11.06], [-6.23, 3.25, 13.25], [-4.68, 4.81, 13.51], [-4.72, 4.79, 15.75], [-6.31, 3.25, 15.53], [-6.02, 3.0, 17.83], [-4.74, 4.6, 17.86], [-4.93, 7.65, 6.88], [-6.48, 6.11, 6.52], [-6.44, 6.13, 8.81], [-4.89, 7.68, 9.06], [-4.95, 7.67, 11.27], [-6.51, 6.11, 11.06], [-6.23, 6.37, 13.25], [-4.69, 7.92, 13.56], [-4.65, 7.8, 15.81], [-6.25, 6.27, 15.54], [-6.51, 6.57, 17.84], [-4.88, 7.86, 18.0], [-1.83, 1.45, 6.88], [-0.28, 9.21, 6.52], [-0.24, 9.23, 8.81], [-1.79, 1.48, 9.06], [-1.84, 1.46, 11.27], [-0.3, 9.22, 11.06], [-0.02, 9.47, 13.24], [-1.58, 1.7, 13.54], [-1.74, 1.64, 15.77], [-0.07, 9.42, 15.51], [-0.06, 9.37, 17.81], [-1.48, 1.65, 17.93], [-1.83, 4.55, 6.88], [-3.38, 3.0, 6.52], [-3.34, 3.02, 8.81], [-1.79, 4.58, 9.06], [-1.84, 4.57, 11.27], [-3.4, 3.01, 11.06], [-3.12, 3.25, 13.25], [-1.58, 4.82, 13.52], [-1.62, 4.79, 15.75], [-3.23, 3.24, 15.53], [-2.91, 3.12, 17.81], [-1.64, 4.7, 17.93], [-1.83, 7.65, 6.88], [-3.38, 6.11, 6.52], [-3.34, 6.13, 8.81], [-1.79, 7.68, 9.06], [-1.84, 7.67, 11.27], [-3.4, 6.11, 11.06], [-3.14, 6.38, 13.24], [-1.58, 7.92, 13.53], [-1.52, 7.87, 15.78], [-3.1, 6.34, 15.51], [-3.42, 6.18, 17.78], [-1.74, 7.8, 17.94], [-11.14, 1.45, 6.88], [2.83, 9.21, 6.52], [2.87, 9.23, 8.81], [-11.1, 1.48, 9.06], [-11.15, 1.46, 11.27], [2.8, 9.22, 11.06], [-0.03, 0.16, 13.24], [-10.89, 1.7, 13.53], [-11.06, 1.64, 15.76], [-0.1, 0.09, 15.51], [3.06, 9.51, 17.81], [-10.79, 1.76, 17.91], [1.27, 4.55, 6.88], [-0.28, 3.0, 6.52], [-0.24, 3.02, 8.81], [1.31, 4.58, 9.06], [1.26, 4.57, 11.27], [-0.3, 3.01, 11.06], [-0.03, 3.25, 13.25], [1.52, 4.81, 13.51], [1.43, 4.7, 15.74], [-0.17, 3.2, 15.5], [0.21, 3.26, 17.79], [1.56, 4.85, 17.89], [1.27, 7.65, 6.88], [-0.28, 6.11, 6.52], [-0.24, 6.13, 8.81], [1.31, 7.68, 9.06], [1.26, 7.67, 11.27], [-0.3, 6.11, 11.06], [-0.02, 6.37, 13.24], [1.52, 7.92, 13.53], [1.56, 7.85, 15.78], [0.0, 6.32, 15.51], [-0.32, 6.29, 17.8], [1.37, 7.91, 17.94], [-7.4, 9.4, 29.51], [-8.87, 8.13, 27.96], [-7.4, 9.4, 26.42], [0.01, 0.45, 23.46], [-8.79, 7.93, 21.95], [0.02, 0.42, 20.36], [-7.14, 0.86, 29.51], [-5.51, 8.91, 27.96], [-7.14, 0.86, 26.42], [-9.07, 1.2, 23.5], [-5.46, 8.71, 21.98], [-9.1, 1.13, 20.4], [-3.78, 1.64, 29.51], [-5.25, 0.37, 27.96], [-3.78, 1.64, 26.42], [-5.65, 2.15, 23.5], [-5.13, 0.38, 21.95], [-5.7, 2.28, 20.43], [-0.42, 2.41, 29.51], [-1.89, 1.15, 27.96], [-0.42, 2.42, 26.42], [-2.27, 2.88, 23.48], [-1.84, 1.05, 21.93], [-2.37, 2.92, 20.38], [-9.47, 3.19, 29.51], [-10.94, 1.92, 27.96], [-9.47, 3.19, 26.42], [1.0, 3.55, 23.47], [-10.95, 1.68, 21.95], [0.94, 3.49, 20.37], [-6.11, 3.97, 29.51], [-7.58, 2.7, 27.96], [-6.11, 3.97, 26.42], [-8.04, 4.33, 23.5], [-7.61, 2.48, 22.01], [-8.12, 4.21, 20.43], [-2.74, 4.74, 29.51], [-4.22, 3.48, 27.96], [-2.74, 4.74, 26.42], [-4.53, 5.29, 23.51], [-4.13, 3.44, 22.0], [-4.48, 5.33, 20.47], [0.62, 5.52, 29.51], [-0.86, 4.25, 27.96], [0.62, 5.52, 26.42], [-1.14, 6.02, 23.47], [-0.84, 4.16, 21.94], [-1.06, 6.04, 20.35], [-8.43, 6.29, 29.51], [-9.91, 5.03, 27.96], [-8.43, 6.3, 26.42], [2.15, 6.67, 23.46], [-9.93, 4.78, 21.97], [2.25, 6.62, 20.37], [-5.07, 7.07, 29.51], [-6.54, 5.8, 27.96], [-5.07, 7.07, 26.42], [-6.92, 7.4, 23.48], [-6.48, 5.55, 22.0], [-6.88, 7.31, 20.41], [-1.71, 7.84, 29.51], [-3.18, 6.58, 27.96], [-1.71, 7.85, 26.42], [-3.5, 8.35, 23.46], [-2.98, 6.54, 21.94], [-3.49, 8.46, 20.41], [1.65, 8.62, 29.51], [0.18, 7.35, 27.96], [1.65, 8.62, 26.42], [-0.17, 9.1, 23.46], [0.32, 7.28, 21.92], [-0.17, 9.15, 20.36]], "largest_force_eV_per_A": 0.054}, "run_times": ["structure search with the learned potential PET-MAD and D3 (216 atoms): 289 s on 16 vCPUs (Intel Xeon).", "r²SCAN+rVV10 relaxation of a slab in our DFT code, 5 runs (72 to 216 atoms): 30 to 1,367 s each on 16 vCPUs (AMD EPYC).", "r²SCAN+rVV10 single point of a slab in our DFT code (216 atoms): 211 s on 60 vCPUs (AMD EPYC).", "r²SCAN+rVV10 single point of a slab in our DFT code, 2 runs (72 to 144 atoms): 42 to 257 s each on 16 vCPUs (AMD EPYC, Intel Xeon)."]}